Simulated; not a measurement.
{"formula": "Al8C3N4", "space_group": "R-3m", "property": "surface energy and work function", "of": {"face": "(1 0 -1 1)", "termination": "Al, with N at 0.09 Å, Al at 0.25 Å, C at 0.35 Å, Al at 0.46 Å, N at 0.61 Å, Al at 0.70 Å and C at 0.88 Å beneath it as cut"}, "method": {"name": "r²SCAN on a slab", "program": "dft", "known_error": "In our r²SCAN tests, work functions were 0.2 eV too low on average and up to 0.7 (37 faces of 16 crystals), and five elements' mean surface energies within 21% of measurement; compounds' are untested."}, "notes": ["The surface stress is rough: in our test on one face of a metal, it went from 0.8 to 1.9 N/m with the mesh and the thickness.", "The cut breaks 6.7 Al–C (1.89 to 2.09 Å) and 6.7 Al–N (1.97 to 1.98 Å) bonds per nm², for the two new faces together.", "The slab is bare and stoichiometric. A learned potential (PET-OMat) chose its cut and starting positions, from which r²SCAN relaxed it. A reconstruction may have been missed, and no other thickness was tried."], "values": {"surface_energy_J_per_m2": 1.59, "work_function_eV": 3.32, "tensile_surface_stress_averaged_over_directions_N_per_m": -0.2, "outer_atoms_move_out_from_slab_middle_A": {"Al": -0.32}}, "structure": {"cell": {"a": 3.213, "c": 55.345}, "sites": [["Al", "6c", 0, 0, 0.0627], ["Al", "6c", 0, 0, 0.1501], ["Al", "6c", 0, 0, 0.2252], ["Al", "6c", 0, 0, 0.3158], ["C", "3a", 0, 0, 0], ["C", "6c", 0, 0, 0.1901], ["N", "6c", 0, 0, 0.0958], ["N", "6c", 0, 0, 0.2826]], "relaxed_in": "r²SCAN", "starting_structure": "a measured one from the Crystallography Open Database", "slab": {"atoms": 60, "thickness_A": 11.1, "surface_cell": {"a": 3.21, "b": 18.54, "gamma": 95.0}}}, "ground_state": {"method": "r²SCAN", "program": "dft", "energy_above_hull_meV_per_atom": 115, "magnetic_order": "none"}, "run_times": {"this_property": ["The learned potential PET-OMat, first guess at the structure, which DFT may not use (15 atoms): 10 s on 4 vCPUs (AMD EPYC).", "The learned potential PET-OMat, screening and relaxations of candidate slabs, 3 runs (at most 112 atoms): from 52 s (1 face) to 3.6 min (15 faces) on 16 vCPUs, summing to 5.5 min.", "r²SCAN relaxation in a fixed cell, 3 runs (cell with vacuum): from 12 s (15 atoms, 144 k-points, 4 steps) to 3.0 min (60 atoms, 24 k-points, 4 steps) on 16 vCPUs, summing to 5.0 min.", "r²SCAN single point (15 atoms, 289 k-points, cell with vacuum): 7 s on 4 vCPUs (AMD EPYC).", "r²SCAN single point, 5 runs: from 7 s (15 atoms, 1,156 k-points) to 63 s (60 atoms, 51 k-points, cell with vacuum) on 16 vCPUs, summing to 2.9 min.", "Together these used 3.6 vCPU-hours.", "These runs were for 3 cuts of its faces together."]}}